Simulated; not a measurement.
{"formula": "Ta4Nb3Ni6", "space_group": "R-3m", "property": "optical response and colour of a metal", "method": {"name": "r²SCAN", "program": "dft", "known_error": "In our tests on 21 metals, its reflectance near 633 nm missed the measured one by 4 percentage points in the median, but by 19 to 28 in copper, TiN and AuAl₂, and in an earlier test by 38 in VN."}, "notes": ["The spectrum is that of independent particles, without local fields or spin–orbit coupling. The free electrons' damping isn't calculated, but taken as 0.1 eV. The transitions between bands are smeared by 0.1 eV, and their lifetimes, which would smooth peaks and dips, are left out.", "A reflectance is a flat surface's at normal incidence, and the colour is that of its mirror reflection in daylight. They and ε are means over polarisations. The film is free-standing and has that mean ε, and the sunlight is AM1.5G. The sphere is far smaller than the wavelength, and a value for a range is a mean over photon energy.", "The lowest plasmon is taken as the first energy at which ε₁ rises through zero with an ε₂ under 2, or under 5 if that zero is sharp. The strongest peak of energy loss can lie far higher. Over 8 eV ε₁ often grazes zero, so the plasmon can be many eV wide, and another zero could have counted. Its energy hasn't been tested against measurement."], "values": {"unscreened_plasma_energy_of_free_electrons_eV": 2.67, "least_unscreened_plasma_energy_over_polarisations_eV": 2.61, "polarisation_of_plasmon_and_onset": "none, as they are those of the mean ε", "lowest_plasmon_eV": 19.48, "interband_onset_eV": null, "reflectance_percent": {"450 nm": 57, "550 nm": 55, "633 nm": 60, "650 nm": 61}, "permittivity_at_633_nm": {"ε1": -4.3, "ε2": 24}, "interband_ε2": {"0.5 eV": 128, "0.75 eV": 97, "1 eV": 60, "1.25 eV": 44, "1.5 eV": 34, "2 eV": 23, "3 eV": 20, "5 eV": 12}, "plasmonic_quality_−ε1/ε2_at_633_nm": 0.18, "colour_CIELAB": {"L*": 80, "a*": 2, "b*": -1, "C*": 2}, "sunlight_absorbed_by_an_opaque_piece_percent": 35, "daylight_through_a_10_nm_film_percent": 19, "width_of_hyperbolic_range_eV": 0.0, "absorption_of_a_small_sphere_in_water_um2_per_um3": {"400 to 700 nm": 12, "700 to 1350 nm": 3.7}, "mean_interband_ε2_from_800_to_2500_nm": 68}, "structure": {"cell": {"a": 4.886, "c": 26.904}, "sites": [["Ta", "6c", 0, 0, 0.1642], ["Ta", "6c", 0, 0, 0.4506], ["Nb", "3a", 0, 0, 0], ["Nb", "6c", 0, 0, 0.3452], ["Ni", "18h", 0.164, 0.836, 0.7458]], "relaxed_in": "r²SCAN", "starting_structure": "a guess, made by putting other elements into another crystal's structure, and relaxing or resizing it with learned potentials"}, "ground_state": {"method": "r²SCAN", "program": "dft", "energy_above_hull_meV_per_atom": 4, "magnetic_order": "none"}, "notes_on_the_results": {"notes": ["The free electrons' plasma energy is 2.67 eV (2.6 across c and 2.8 along c). The mean ε₁ first rises through zero at 2.25 eV, but with an ε₂ of 22 that is too damped to count as a plasmon. The lowest zero that is sharp, or has little loss, is the plasmon at 19.48 eV.", "The mean ε₂ of the transitions between bands is already over 1 at 0.3 eV, the lowest energy that is looked at, so no onset is given. A clear window, in which it stays under 1 just above the plasmon, is looked for only where the plasmon lies under 5 eV.", "At 633 nm, depending on the polarisation, it reflects 61% across c and 58% along c, a contrast of 3 points.", "The absorption of a small sphere of it in water has no strong, clear peak between 0.5 and 5 eV, but rises to 45 μm² per μm³ by 5 eV. The sphere's plasmon needs ε₁ near −3.5 and a small ε₂.", "From 2.39 eV to 3.25 eV, ε₁ is negative for one polarisation and positive for another, and that is the widest of several such stretches. But to count as hyperbolic it has to be larger in size than ε₂ in both, and no such range is 0.05 eV wide. Within that stretch it comes nearest at 2.88 eV, where ε is −4.5 + 20i across c and 2.0 + 19i along c."]}, "run_times": {"this_property": ["r²SCAN single point with independent-particle optics (13 atoms, 392 k-points, 224 bands, k·p interpolation between the k-points): 2.7 min on 4 vCPUs (AMD EPYC)."]}}